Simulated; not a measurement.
{"formula": "ScMg2Ag", "space_group": "F-43m", "property": "optical response and colour of a metal", "method": {"name": "r²SCAN", "program": "dft", "known_error": "In our tests on 21 metals, its reflectance near 633 nm missed the measured one by 4 percentage points in the median, but by 19 to 28 in copper, TiN and AuAl₂, and in an earlier test by 38 in VN."}, "notes": ["The spectrum is that of independent particles, without local fields or spin–orbit coupling. The free electrons' damping isn't calculated, but taken as 0.1 eV. The transitions between bands are smeared by 0.1 eV, and their lifetimes, which would smooth peaks and dips, are left out.", "A reflectance is a flat surface's at normal incidence, and the colour is that of its mirror reflection in daylight. They and ε are means over polarisations. The film is free-standing and has that mean ε, and the sunlight is AM1.5G. The sphere is far smaller than the wavelength, and a value for a range is a mean over photon energy. The dip is the lowest clear local minimum from 390 to 750 nm, and its place is only rough.", "r²SCAN puts the filled d bands of Ag too high, so any transitions from them begin too low, in a true metal by some tenths of an eV.", "The lowest plasmon is taken as the first energy at which ε₁ rises through zero with an ε₂ under 2, or under 5 if that zero is sharp. The strongest peak of energy loss can lie far higher. Over 8 eV ε₁ often grazes zero, so the plasmon can be many eV wide, and another zero could have counted. Its energy hasn't been tested against measurement."], "values": {"unscreened_plasma_energy_of_free_electrons_eV": 3.89, "lowest_plasmon_eV": 11.63, "interband_onset_eV": null, "reflectance_percent": {"450 nm": 48, "550 nm": 48, "633 nm": 50, "650 nm": 52}, "permittivity_at_633_nm": {"ε1": -2.4, "ε2": 13}, "dip_in_reflectance": {"wavelength_nm": 480, "reflectance_percent": 42}, "interband_ε2": {"0.5 eV": 36, "0.75 eV": 59, "1 eV": 43, "1.25 eV": 29, "1.5 eV": 14, "2 eV": 12, "3 eV": 10, "5 eV": 7.7}, "plasmonic_quality_−ε1/ε2_at_633_nm": 0.19, "colour_CIELAB": {"L*": 74, "a*": 2, "b*": 1, "C*": 3}, "sunlight_absorbed_by_an_opaque_piece_percent": 42, "daylight_through_a_10_nm_film_percent": 35, "absorption_of_a_small_sphere_in_water_um2_per_um3": {"400 to 700 nm": 21, "700 to 1350 nm": 6.6}, "mean_interband_ε2_from_800_to_2500_nm": 39}, "structure": {"cell": {"a": 6.847}, "sites": [["Sc", "4a", 0, 0, 0], ["Mg", "4b", 0.5, 0.5, 0.5], ["Mg", "4c", 0.25, 0.25, 0.25], ["Ag", "4d", 0.75, 0.75, 0.75]], "relaxed_in": "r²SCAN", "starting_structure": "a calculated one from the Open Quantum Materials Database"}, "ground_state": {"method": "r²SCAN", "program": "dft", "energy_above_hull_meV_per_atom": 8, "magnetic_order": "none"}, "notes_on_the_results": {"notes": ["The mean ε₁ first rises through zero at 0.45 eV, but with an ε₂ of 41 that is too damped to count as a plasmon. The lowest zero that is sharp, or has little loss, is the plasmon at 11.63 eV.", "Up to 8 eV, the mean ε₂ of the transitions between bands has local peaks of 60 at 0.7 eV, 14 at 3.8 eV and 3.4 at 6.6 eV. It is already over 1 at 0.3 eV, the lowest energy that is looked at, so no onset is given. A clear window, in which it stays under 1 just above the plasmon, is looked for only where the plasmon lies under 5 eV.", "Between 0.5 and 5 eV, a small sphere of it in water absorbs with its most prominent peak at 3.32 eV, where its cross-section for each volume is 36 μm² per μm³ and ε is −0.19 + 8.6i. By 5 eV that cross-section has risen further, to 67. The sphere's plasmon needs ε₁ near −3.5 and a small ε₂."]}, "run_times": {"this_property": ["r²SCAN single point with independent-particle optics (4 atoms, 9×9×9 k-mesh, 29 empty bands): 3.2 min on 4 vCPUs (AMD EPYC)."]}}